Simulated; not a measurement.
{"formula": "Li2ZrF6", "space_group": "P-31m", "property": "the optical frequencies, with the atoms that move in each", "method": {"name": "lattice dynamics at Γ, starting from the crystal as relaxed in SCAN", "program": "VASP 6.6.1", "run_in": "SCAN", "as_run": ["VASP calculated the vibrations at Γ from displacements in SCAN, for the relaxed crystal."], "in_general": "The harmonic frequencies at the zone centre of the primitive cell are calculated in the ground state's own method and magnetic order, for a metal or an insulator. They leave out the longitudinal shift, anharmonicity and the rest of the zone, so they can't show that a crystal is stable. Against 15 or more crystals' measurements, r²SCAN's and HSE06's highest frequency was typically 2 or 3% off, more if soft. Our DFT code gives the force constants, or VASP the forces on displaced atoms, from which our own scripts take them. The scripts impose the crystal's symmetry and the acoustic sum rule, and find the modes."}, "notes": ["VASP calculated the vibrations at Γ from displacements in SCAN, for the relaxed crystal."], "structure": {"cell": {"a": 4.93, "c": 4.631}, "sites": [["Li", "2c", "1/3", "2/3", 0], ["Zr", "1b", 0, 0, 0.5], ["F", "6k", 0.3315, 0, 0.2423]], "relaxed_in": "SCAN", "starting_structure": "a measured one from the Crystallography Open Database"}, "values": {"lowest_optical_vibration_at_Γ_in_cm⁻¹": 169, "highest_vibration_at_Γ_without_the_longitudinal_shift_in_cm⁻¹": 583}, "notes_on_the_results": {"notes": ["Optical vibrations at Γ in cm⁻¹, each with the element that has the largest share of its kinetic energy: 169 (70% F), 172 (×2, 99% F), 176 (×2, 76% F), 219 (89% F), 244 (×2, 89% F), 255 (×2, 100% F), 282 (100% F), 296 (89% Li), 300 (100% F), 350 (×2, 90% Li), 355 (74% Li), 417 (×2, 93% Li), 453 (×2, 73% F), 482 (×2, 93% F), 498 (53% F), 583 (100% F). In a polar crystal these are the transverse frequencies.", "Each element's frequency in cm⁻¹, if one of its atoms moved in every primitive cell, all in step, with the other atoms held, as a root mean square over sites and directions: Li 366, Zr 265 and F 322. The root mean square of all the frequencies at Γ, with the three acoustic ones as zero, is 327 cm⁻¹."]}, "run_times": {"this_calculation": ["VASP, SCAN forces in one displaced cell for Γ phonons, 8 runs (9 atoms, 5×5×5 k-mesh): 58 s to 1.9 min each on 16 vCPUs, summing to 12 min."]}}